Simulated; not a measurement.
{"formula": "ScCoGa2", "space_group": "Cmcm", "property": "electric field gradients and quadrupole couplings", "method": {"name": "r²SCAN", "program": "dft", "known_error": "In our tests on 74 crystals, 83 quadrupole couplings of various elements lay typically 10% from the measured ones, and within 25% four times in five, though small ones can be far off."}, "notes": ["The gradients are for atoms at rest. Vzz is the tensor's principal value of largest size. A coupling is the size of eQVzz/h, for the isotope's tabulated quadrupole moment Q (Stone, IAEA, INDC(NDS)-0833, 2021).", "The remaining notes are on the crystal's structure and ground state.", "r²SCAN puts the magnetic metals Cr, Fe and Co too low in energy beside many of their compounds, so one that has been made can seem unstable, most of all where that element is among its competing phases."], "caution": "Some of these results are doubtful; see the notes after them.", "structure": {"cell": {"a": 3.986, "b": 9.435, "c": 6.49}, "sites": [["Sc", "4c", 0, 0.0714, 0.25], ["Co", "4c", 0, 0.7934, 0.25], ["Ga", "8f", 0, 0.3579, 0.0516]], "relaxed_in": "r²SCAN", "starting_structure": "a calculated one from the Open Quantum Materials Database"}, "values": {"sites": {"Sc": {"Vzz_1e21_V_per_m2": -3.14, "asymmetry": 0.55, "isotope": "45Sc", "quadrupole_coupling_size_MHz": 16.7, "highest_NQR_line_MHz": 3.47}, "Co": {"Vzz_1e21_V_per_m2": 1.83, "asymmetry": 0.91, "isotope": "59Co", "quadrupole_coupling_size_MHz": 18.6, "highest_NQR_line_MHz": 3.64}, "Ga": {"Vzz_1e21_V_per_m2": 6.44, "asymmetry": 0.01, "Vzz_axis": "along b", "isotope": "69Ga", "quadrupole_coupling_size_MHz": 26.6, "highest_NQR_line_MHz": 13.3}}}, "ground_state": {"method": "r²SCAN", "program": "dft", "energy_above_hull_meV_per_atom": 25, "magnetic_order": "none"}, "notes_on_the_results": {"notes": ["Among the atoms of Ga, Vzz lies along 2 different directions.", "By Löwdin's projections, Ga's p orbital along the axis of Vzz holds 0.76 electrons, and the two across it 0.87 each on average. These counts move charge from anions to cations, so they compare only between sites with like neighbours, and to about 0.03 electron. In our tests an imbalance of under 0.2 electron followed the gradient poorly.", "At Sc and Co, a coarser mesh of k-points may change the gradient by up to a quarter, or by 0.04 × 10²¹ V/m² where it is small.", "Where the asymmetry is near 1, Vzz's sign and axis say little."]}, "run_times": {"this_property": ["r²SCAN single point with electric field gradients, 2 runs (8 atoms): 10 s (1,470 k-points) and 25 s (3,240 k-points) on 16 vCPUs (AMD EPYC).", "r²SCAN single point (8 atoms, 800 k-points): 33 s on 4 vCPUs (AMD EPYC).", "Together these used 12 vCPU-minutes."]}}